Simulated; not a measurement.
{"formula": "Pd2ZrSn", "space_group": "Fm-3m", "property": "relaxed structure and ground state", "method": {"name": "PBE+D3", "program": "dft", "in_general": "The crystal is relaxed with density functional theory in a plane-wave PAW code, using PBE+D3, with spin. That is PBE, a GGA functional, with the D3(BJ) correction for dispersion forces. DFT starts from a learned potential's guess (PET-MAD or PET-OMat) where that lies near the starting structure, and from the starting structure too where the guess goes far. A few collinear magnetic orders are tried wherever a moment survives, and the relaxation keeps the starting symmetry unless such an order lowers it. All this is at 0 K, for perfectly ordered crystals, without zero-point energy, spin–orbit coupling or a Hubbard U."}, "structure": {"cell": {"a": 6.556}, "sites": [["Pd", "8c", 0.25, 0.25, 0.25], ["Zr", "4a", 0, 0, 0], ["Sn", "4b", 0.5, 0.5, 0.5]], "relaxed_in": "PBE+D3", "starting_structure": "a calculated one from the Materials Cloud three-dimensional crystals database, as copied in the data set Massive Atomic Diversity", "before_relaxation": {"space_group": "Fm-3m", "cell": {"a": 6.542}, "sites": [["Pd", "8c", 0.25, 0.25, 0.25], ["Zr", "4a", 0, 0, 0], ["Sn", "4b", 0.5, 0.5, 0.5]]}}, "values": {"volume_Å3_per_atom": 17.61, "density_g_per_cm3": 9.97, "formation_energy_eV_per_atom": -0.771, "band_gap_eV": 0.0, "magnetic_order": "none"}, "notes_on_the_results": {"notes": ["Relaxed Pd₂ZrSn: space group Fm-3m, 4 atoms in the primitive cell, 17.61 Å³ per atom, 9.97 g/cm³", "Neighbours: Pd has 4 Zr at 2.84 Å, 4 Sn at 2.84 Å and 6 Pd at 3.28 Å. Zr has 8 Pd at 2.84 Å and 6 Sn at 3.28 Å. Sn has 8 Pd at 2.84 Å and 6 Zr at 3.28 Å.", "Formation energy: −0.771 eV per atom, from fcc Pd (space group Fm-3m), hcp Zr (space group P6_3/mmc) and white Sn (space group I4_1/amd; PBE+D3 puts this form 49 meV per atom lower than grey Sn).", "Magnetism: no moments. No lower state came from starting with parallel or opposed spins.", "Band gap (PBE+D3): none, so it is a metal. The density of states at the Fermi level, averaged over about 0.1 eV, is 0.43 per eV per atom."]}, "run_times": {"this_calculation": ["PBE+D3 single point, 8 runs: from 3 s (4 atoms, 5×5×5 k-mesh, spin-polarised) to 8 s (8 atoms, 256 k-points, spin-polarised, light settings) on 4 vCPUs (AMD EPYC), summing to 34 s.", "PBE+D3 relaxation, 2 runs (4 atoms): 4 s (8×8×8 k-mesh, 5 steps) and 8 s (14×14×14 k-mesh, 4 steps) on 4 vCPUs (AMD EPYC).", "PBE+D3 single point with band energies (4 atoms, 9×9×9 k-mesh, bands at 108 k-points): 4 s on 4 vCPUs (AMD EPYC).", "s-dftd3, D3 dispersion energies at several volumes (4 atoms): 2 s on 4 vCPUs (AMD EPYC).", "Together these used 3.5 vCPU-minutes."]}}